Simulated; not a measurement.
{"formula": "Sr4ZnGa", "space_group": "P-1", "property": "relaxed structure and formation energy", "method": {"name": "r²SCAN", "program": "dft", "known_error": "On alloys and other crystals with few anions or none in our tests, it missed measured formation enthalpies by 0.05 eV per atom and volumes by 1.5% on average. Its competing phases and elements may have used any of our builds. Put on one zero, their energies agreed within 0.13 meV per atom in nine of ten, but about one magnetic run in fifty ended in another state."}, "notes": ["A learned potential took the relaxation's first steps, and DFT finished it. No distortion of lower symmetry was looked for, except any that an order of spins or orbitals brings, so the crystal may be unstable against one.", "The hull is built from a list of measured and predicted phases of these elements, in the same method. Most of those were relaxed by a learned potential and then loosely by DFT, which in a few left the potential's cell as it was.", "The states at the Fermi level are averaged over about 0.1 eV.", "A label such as Sr1 counts that element's sites, in the structure's order.", "The formation energy is relative to fcc Sr (ferromagnetic in r²SCAN, unlike the real metal; the moments lower that metal by about 8 meV per Sr atom), hcp Zn and α-Ga.", "r²SCAN can give a metal moments that are too large, or that the real one lacks, and can choose the wrong order."], "caution": "Some of these results are doubtful; see the notes after them.", "values": {"formation_energy_eV_per_atom": -0.198, "energy_above_hull_meV_per_atom": 41, "cohesive_energy_eV_per_atom": 2.11, "band_gap_eV": 0.0, "states_at_fermi_level_per_eV_per_atom": 0.66, "unenhanced_sommerfeld_coefficient_mJ_per_K2_per_mol_of_atoms": 1.56, "density_g_per_cm3": 3.47, "volume_Å3_per_atom": 38.73, "magnetic_order": "antiferromagnetic", "kind_of_order_is_decided_in_this_method": true, "net_moment_μB_per_formula_unit": 0.0, "dimensions_of_bonding": 3, "is_polar": false, "nearest_neighbours_Å": {"Zn–Zn": 2.62, "Sr–Ga": 3.23}, "neighbours": {"Sr1": "2 Ga at 3.23 and 4.03 Å, 2 Zn at 3.26 and 3.32 Å and 7 Sr at 3.97 to 4.20 Å", "Sr2": "2 Ga at 3.39 and 3.40 Å, 2 Zn at 3.47 and 3.52 Å and 7 Sr at 4.16 to 4.45 Å", "Sr3": "2 Ga at 3.35 and 3.40 Å, 2 Zn at 3.50 and 3.67 Å and 7 Sr at 3.74 to 4.38 Å", "Sr4": "2 Ga at 3.30 and 3.31 Å, 2 Zn at 3.41 and 3.53 Å and 8 Sr at 3.74 to 4.17 Å", "Zn": "1 Zn at 2.62 Å and 8 Sr at 3.26 to 3.67 Å", "Ga": "8 Sr (7 at 3.23 to 3.40 and 1 at 4.03 Å)"}, "lowest_mixture_of_other_formulas": [{"formula": "Sr8Ga7", "space_group": "P2_13", "share_of_atoms": 0.357, "formation_energy_eV_per_atom": -0.481, "structure_is_from": "the Materials Project"}, {"formula": "SrZn", "space_group": "Pnma", "share_of_atoms": 0.333, "formation_energy_eV_per_atom": -0.201, "structure_is_from": "the Materials Project"}, {"formula": "Sr", "share_of_atoms": 0.309}], "energy_above_that_mixture_meV_per_atom": 41}, "structure": {"cell": {"a": 7.172, "b": 8.595, "c": 8.659, "alpha": 111.07, "beta": 98.04, "gamma": 105}, "sites": [["Sr", "2i", 0.0122, 0.3466, 0.2634], ["Sr", "2i", 0.2012, 0.8771, 0.3292], ["Sr", "2i", 0.3708, 0.1511, 0.9558], ["Sr", "2i", 0.4113, 0.4092, 0.6686], ["Zn", "2i", 0.1794, 0.4942, 0.9931], ["Ga", "2i", 0.4077, 0.7868, 0.6496]], "relaxed_in": "r²SCAN", "before_relaxation": {"source": "a calculated one from the Alexandria database", "space_group": "C2/c", "cell": {"a": 10.377, "b": 15.24, "c": 7.378, "beta": 125.67}, "sites": [["Sr", "8f", 0.1308, 0.1843, 0.0992], ["Sr", "8f", 0.1929, 0.4439, 0.2595], ["Zn", "4e", 0, 0.0011, 0.25], ["Ga", "4e", 0, 0.6339, 0.25]]}}, "notes_on_the_results": {"notes": ["The crystal's relaxation began in space group C2/c with 12 atoms in the primitive cell, and didn't keep that symmetry.", "Another structure of this formula, one from Alexandria in space group P4/mmm, lies 22 meV per atom below the crystal. That structure has a formation energy of −0.220 eV per atom and 37.5 Å³ per atom, and is listed with 6 atoms in its primitive cell. On its own mesh of k-points, that structure's gap is zero in r²SCAN.", "Against the structure on which the magnetic orders were first compared, the lowest one's relaxation strains the crystal by up to 8.0% and shifts atoms by up to 0.50 Å."]}, "run_times": {"relaxation_and_ground_state": ["The learned potential PET-MAD, first guess at the structure, which DFT may not use (12 atoms): 12 s on 4 vCPUs (Intel Xeon).", "r²SCAN single point, 2 runs (12 atoms): 13 s (75 k-points, light settings) and 56 s (3×3×3 k-mesh, spin-polarised) on 4 vCPUs (Intel Xeon).", "r²SCAN single point, 15 runs (spin-polarised, light settings): from 21 s (12 atoms, 75 k-points) to 2.9 min (24 atoms, 48 k-points) on 16 vCPUs, summing to 18 min.", "r²SCAN relaxation, 12 runs (spin-polarised): from 31 s (12 atoms, 80 k-points, 5 steps) to 14 min (24 atoms, 48 k-points, 22 steps) on 16 vCPUs, summing to 58 min.", "r²SCAN single point with band energies (24 atoms, 128 k-points, bands at 154 k-points, spin-polarised): 3.0 min on 16 vCPUs (Intel Xeon).", "Together these used 21 vCPU-hours."]}}